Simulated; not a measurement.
{"formula": "AuICl2", "space_group": "Pnma", "property": "Mössbauer parameters", "of": {"nucleus": "197Au"}, "method": {"name": "r²SCAN+rVV10", "program": "dft", "known_error": "Those of linear gold(I) were 11 to 38% too small, and those of square-planar gold(III) up to 1.9 mm/s off, most of all where the measured one is near zero."}, "notes": ["Spin–orbit coupling is left out, which can move the gradients at and beside Au and I. In our tests it moved some heavy elements' by next to nothing, and Bi's in Bi₂Se₃ by over half."], "caution": "The crystal's structure or ground state is in some doubt; see the notes after the results.", "structure": {"cell": {"a": 7.378, "b": 8.618, "c": 7.504}, "sites": [["Au", "4a", 0, 0, 0], ["I", "4c", 0.1927, 0.25, 0.0929], ["Cl", "8d", 0.0551, 0.0468, 0.7037]], "relaxed_in": "r²SCAN+rVV10", "starting_structure": "a calculated one from the Alexandria database"}, "values": {"sites": {"Au": {"isomer_shift_mm_per_s": null, "quadrupole_splitting_mm_per_s": -1.98, "Vzz_1e21_V_per_m2": -18.3, "asymmetry": 0.38, "Vzz_axis": "towards a neighbouring Cl"}}}, "ground_state": {"method": "r²SCAN+rVV10", "program": "dft", "energy_above_hull_meV_per_atom": 32, "magnetic_order": "none"}, "notes_on_the_results": {"notes": ["The parameters are for atoms at rest. Velocities are for the γ ray of 77.3 keV. The splitting has the sign of eQVzz, for the ground level's tabulated quadrupole moment Q of +547 mb (Stone, IAEA, INDC(NDS)-0833, 2021).", "At Au the isomer shift comes out as +0.97 mm/s.", "By Löwdin's projections in the DFT code, Au's d orbitals hold 9.38 electrons, and dxy + dx²−y² − (dxz + dyz)/2 − dz² is +0.32, with z along the axis of Vzz. These counts move charge from anions to cations, so they compare only between sites with like neighbours, and to about 0.03 electron. A positive imbalance makes Vzz more positive, but uneven p orbitals, which aren't counted, often outweigh it.", "The isomer shift is against a source in Pt, from the density at the nucleus by a straight line that is fitted to the measured shifts of 12 sites. It misses those by nearly a fifth of their range, so the shift isn't given as a value.", "The remaining notes are on the crystal's structure and ground state.", "The crystal lies 32 meV per atom above another structure of this formula, one from our own calculations in space group C2/m.", "In our tests on compounds of Rh, Ir, Pd, Pt or Au with oxygen or a halogen, so narrow a gap in r²SCAN+rVV10 was typically 45 to 65% narrower than HSE06's, which may itself be too wide."]}, "run_times": {"this_property": ["r²SCAN+rVV10 single point with electric field gradients (16 atoms, 96 k-points): 65 s on 4 vCPUs (Intel Xeon).", "r²SCAN+rVV10 single point (16 atoms, 96 k-points): 8 s on 16 vCPUs (AMD EPYC).", "Together these used 6.5 vCPU-minutes."]}}